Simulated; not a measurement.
{"formula": "ScHfZr14", "space_group": "Amm2", "property": "plasma frequency and Fermi velocity", "method": {"name": "r²SCAN", "program": "The DFT code and BoltzTraP2 26.3.1", "known_error": "In our tests on 28 metals, its plasma frequencies missed the measured ones by 13% in the median and were mostly too high, most of all in the magnets Fe and FeSn, at 1.7 and 2.6 times the measured."}, "notes": ["BoltzTraP2 interpolated the bands from 1770 irreducible k-points. The sums over the Fermi surface are at 300 K, without spin–orbit coupling. The plasma frequency is Drude's, unscreened. All electrons are taken to have one mean free path λ, which isn't calculated. Correlations that make electrons heavier are left out."], "structure": {"cell": {"a": 9.98, "b": 7.389, "c": 10.106}, "sites": [["Sc", "2a", 0, 0, 0], ["Hf", "2a", 0, 0, 0.4365], ["Zr", "2b", 0.5, 0, 0.4122], ["Zr", "2b", 0.5, 0, 0.846], ["Zr", "4c", 0.2416, 0, 0.2083], ["Zr", "4c", 0.2582, 0, 0.6396], ["Zr", "4d", 0, 0.2088, 0.7195], ["Zr", "4e", 0.5, 0.2097, 0.1275], ["Zr", "8f", 0.2491, 0.2125, 0.9228]], "relaxed_in": "r²SCAN", "starting_structure": "a calculated one from the Alexandria database"}, "values": {"plasma_frequency_eV": 2.09, "rms_fermi_velocity_1e5_m_per_s": 2.05, "resistivity_times_mean_free_path_1e-16_ohm_m2": 25.1, "lowest_plasma_frequency_eV": 1.95, "highest_plasma_frequency_eV": 2.15, "resistivity_times_mean_free_path_along_best_axis_1e-16_ohm_m2": 22.7, "resistivity_times_mean_free_path_along_worst_axis_1e-16_ohm_m2": 29.3}, "ground_state": {"method": "r²SCAN", "program": "dft", "energy_above_hull_meV_per_atom": 79, "magnetic_order": "none"}, "notes_on_the_results": {"notes": ["The plasma frequency is 2.15 eV along a, 2.15 along b and 1.95 along c, with a root mean square of 2.09. On their own k-mesh, these sums have 0.92 states per eV and atom at the Fermi level.", "The resistivity times λ is 22.7 × 10⁻¹⁶ Ω m² along b, 24.3 along a and 29.3 along c, with a harmonic mean of 25.1."]}, "run_times": {"this_property": ["r²SCAN single point with band energies, 10 runs (16 atoms, 144 k-points): from 45 s (bands at 52 k-points) to 5.5 min (bands at 885 k-points) on 16 vCPUs, summing to 22 min.", "BoltzTraP2, band interpolation and Boltzmann transport, 5 runs (16 atoms, 15 bands): from 3 s (52 irreducible k-points) to 22 s (1,770 irreducible k-points) on 4 vCPUs (AMD EPYC), summing to 37 s.", "Together these used 6.0 vCPU-hours."]}}